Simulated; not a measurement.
{"formula": "AgZr2(PO4)3", "space_group": "R-3c", "property": "point defect", "of": {"defect": "O vacancy", "site": ["O", "36f", 0.0156, 0.1992, 0.1951]}, "method": {"name": "HSE06 supercell at one k-point, with the atoms held where r²SCAN left them after a search in PBEsol, and corrected for its size", "program": "VASP 6.6.1, with our DFT code for the band gap and the permittivities, and pydefect 0.10.1 for the correction", "known_error": "Seven anion vacancies' levels were 0.5 eV from measured ones on average."}, "notes": ["Only the nearest neighbours are listed, so longer bonds may be left out.", "The remaining notes are on the crystal's structure and ground state.", "r²SCAN puts Cu's and Ag's filled d levels too high, so such a compound's gap is typically 0.8 to 1.5 eV too narrow, and can close."], "caution": "Some of these results are doubtful; see the notes after them.", "structure": {"cell": {"a": 8.877, "c": 22.802}, "sites": [["Ag", "6b", 0, 0, 0], ["Zr", "12c", 0, 0, 0.1449], ["P", "18e", 0.2896, 0, 0.25], ["O", "36f", 0.0156, 0.1992, 0.1951], ["O", "36f", 0.0248, 0.1957, 0.9127]], "relaxed_in": "r²SCAN", "starting_structure": "a calculated one from the Materials Cloud three-dimensional crystals database, as copied in the data set Massive Atomic Diversity"}, "values": {"host_band_gap_eV": 5.81, "stable_charges": [2, 0, -1], "further_charges_may_be_stable": true, "transition_levels": [{"charges": "+2/0", "above_valence_band_eV": 2.49, "below_conduction_band_eV": 3.32}, {"charges": "0/-1", "above_valence_band_eV": 4.72, "below_conduction_band_eV": 1.1}]}, "ground_state": {"method": "r²SCAN", "program": "our DFT code", "energy_above_hull_meV_per_atom": 0, "magnetic_order": "none"}, "notes_on_the_results": {"notes": ["Charges from +2 to −4 were calculated, in a supercell of 108 atoms whose images lie 9.2 Å apart. There, at one mean-value k-point, away from Γ, VASP relaxed 17 defect structures with PBEsol, and then, with r²SCAN, the best at each charge that the defect held. A relaxation stops, often at its first step in the second functional, once it is predicted to gain under 4 meV more in the first or 8 meV in the second, and that gain is counted. One that runs out of steps may have up to 50 meV left. The size correction (after Kumagai and Oba) uses a static permittivity taken as 10.0 to 14.7 by axis. In our DFT code's perturbation theory with r²SCAN a polar vibration is too near zero in frequency to fix the permittivity, and that vibration is taken as real and very soft. Of two sites it is on the one that is lowest at a charge of +2, by 1.14 eV in PBEsol. Its other charges were started only there, and on another site its levels may differ.", "VASP then ran HSE06 on seven of the defect's structures and on the perfect cell, with the atoms held. Those are the states that were stable in r²SCAN or might become so, and the hybrid hasn't tested any other charge. The valence-band top is the perfect cell's highest level, moved by r²SCAN's step from its k-point to the true top, and the gap of 5.8 eV is HSE06's by our DFT code.", "The study in r²SCAN has these doubts. A charge more negative than −2 would be unusual for this defect, and isn't counted. Whether a charge more negative than −1 is stable isn't known, since that turns on an energy that this method can't give. The hybrid ran only on its structures, so a level beside a charge of −3 isn't settled here either.", "As the Fermi level rises through the gap, the defect's charge seems to go from +2 to 0, then −1, then −3, then −4. (+2/0) lies 2.49 eV above the valence-band top and 3.32 eV below the conduction-band bottom. It takes more than one electron at once (negative U), and there the charge +1 lies 0.94 eV higher. (0/−1) lies 4.72 eV above the valence-band top and 1.10 eV below the conduction-band bottom. (−1/−3) isn't settled, and came out 5.42 eV above the valence-band top and 0.39 eV below the conduction-band bottom. It takes more than one electron at once (negative U), and there the charge −2 lies 0.11 eV higher. (−3/−4) isn't settled, and came out 5.69 eV above the valence-band top and 0.12 eV below the conduction-band bottom.", "Counting from the valence-band top, the study from r²SCAN's energies, in the same gap, has (+2/0) at 2.37 eV; (0/−1) at 4.61 eV; (−1/−3) at 5.26 eV; (−3/−4) at 5.47 eV. Not all of that study's levels are settled.", "At a charge of +2, one P atom nearby moves 1.3 Å away from the site, and then has 4 O at 1.50 to 1.68 Å. At a charge of 0, one Ag atom nearby moves 2.3 Å towards the site, and then has 2 O at 2.32 to 2.67 Å and 1 P at 2.38 Å. At a charge of −1, with one unpaired electron and 62% of the atoms' spin on one Zr, one Ag atom nearby moves 2.3 Å towards the site, and then has 3 O at 2.40 to 2.67 Å and 1 P at 2.53 Å. At a charge of −3, with one unpaired electron and 75% of the atoms' spin on one Ag and one Zr, one Ag atom nearby moves 2.2 Å towards the site, and then has 6 O at 2.48 to 2.98 Å, 2 P at 2.55 to 3.02 Å and 1 Zr at 2.84 Å. At a charge of −4, one Ag atom nearby moves 2.2 Å towards the site, and then has 6 O at 2.50 to 3.00 Å, 2 P at 2.56 to 3.04 Å and 1 Zr at 2.83 Å.", "That near the conduction-band bottom, and at so high a charge, (−3/−4) may not lie in the gap at all, given the error of the correction for the cell's size. At a charge of −3 or −4 the defect has more electrons than its kind usually holds. The extra electrons may be trapped on the host's atoms beside it, and no run shows whether they would be lower if trapped far away.", "HSE06 often makes so wide a gap too narrow, by a few tenths of an eV or, in the widest, by over 2 eV, so levels may lie further from one edge or both than is given, and one just inside the true gap may be missed."]}, "run_times": {"this_property": ["Our DFT code, r²SCAN single point (36 atoms, 25 k-points): 16 s on 4 vCPUs (Intel Xeon).", "Our DFT code, HSE06 single point (36 atoms, 16 k-points): 55 s on 16 vCPUs (AMD EPYC).", "Our DFT code, r²SCAN single point with band energies (36 atoms, 50 k-points, bands at 4 k-points): 8 s on 16 vCPUs (AMD EPYC).", "Our DFT code, r²SCAN DFPT Γ-point phonons, permittivity and Born charges with their ground state (36 atoms, 25 k-points, further k-points of its own for the field's response): 99 s on 16 vCPUs (AMD EPYC).", "pydefect, finite-size charge corrections, 28 runs: 2 to 4 s each on 4 vCPUs (AMD EPYC), summing to 72 s.", "Its runs, timed or not, include those on the perfect crystal, and the semilocal search for the defect's structures."]}}